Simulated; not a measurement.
{"step": "TiF4* + SiCl3* → TiF3* + SiCl3F*", "face": "Ti₅Si₃(0001)", "about": "Part of a network of reactions for the thermal atomic layer deposition of Ti5Si3 on itself. The slab was cut from the crystal at rev-vdW-DF2's lattice (a = 7.444, c = 5.105 Å), and is 7.7 Å thick, with its lowest 53% of atoms held and Si and Ti outermost. In rev-vdW-DF2 it had the lowest surface energy of 13 endings of 3 low-index faces that aren't polar, each in its smallest cell, at chemical potentials midway between those of the film's equilibria with its two neighbouring solids. It's a magnet in rev-vdW-DF2, with up to 0.3 μB on an atom, and the learned potentials that proposed its structures take no spin. In rev-vdW-DF2's tests of this slab with Cl, CO and an adatom, a finer k-mesh than the energies' moved an energy of adsorption by up to 0.005 eV (0.2%), and more held layers by 0.08 eV (3.8%), where the percentages are of those energies' mean size. The moments lie in the slab's held underside, and the calculated crystal has none. They vary by a few μB a cell with the method and the k-mesh, at little cost in energy. r²SCAN+rVV10 would make the clean slab a stronger magnet, and 10 meV an atom lower than without spin, but that state isn't used.", "method": "Plane-wave PAW DFT in our DFT code. rev-vdW-DF2 made the structures and vibrations, from starts that learned potentials proposed, and r²SCAN+rVV10, optB88-vdW and RPBE are single points on those structures. optB88-vdW is close kin to rev-vdW-DF2, so their agreement shows little, and RPBE has no dispersion, so it binds large fragments too weakly. A star marks what is adsorbed. Each fragment is alone in its cell on a clean face, where a film that grows is crowded and rough. Energies are electronic, with no zero-point energy unless they say so. The slab is Ti54Si36, with its lowest 48 atoms held, in a cell of 1.44 nm² by 25 Å, with a dipole correction. Its k-mesh is 2×2 shifted for structures and 3×3 shifted for energies, which are extrapolated from a Gaussian smearing of 0.2 eV. Each energy had a search for lower electronic states. rev-vdW-DF2's also tested for a magnet, and the other methods have spin only where it found one. Wavenumbers are with the slab held still, so by the reduced mass the stretch of a bond to one of its atoms is too low, by up to about half where that atom is much the lighter. Reactants and products are each at their lowest found, and apart, from runs that aren't among those timed here. For a metal complex that any cycle doses, a whole silane, H2, O2, O3 and N2O, that is only among the forms in which it lands from the gas. Atoms count as bonded within 1.22 times the sum of their covalent radii plus 0.1 Å, and hollows of different stacking aren't told apart.", "search": "The learned potential PET-MAD began 18 scans and 40 guesses with the bonds half made, and refined the lowest, which it also tried at 24 other places. Another learned potential climbed from 32 copies of the lowest tops. DFT tried 3 of the lowest paths, and a lower one may exist. Moves between sites and conformers are taken to be faster than the step. One calculator jumped between all these structures, which is the likely cause of any warning on its trajectory's energy.", "known_errors": ["Against 15 barriers of small molecules on Ru, Rh, Ir and NiAl, derived from measurements (three are those of functionals that match molecular beams, one of them RPBE), the mean absolute error was 0.41 eV (46% of the mean size) in rev-vdW-DF2, 0.50 (55%) in r²SCAN+rVV10, 0.35 (39%) in optB88-vdW and 0.16 (18%) in RPBE. On average rev-vdW-DF2 put the 7 from the gas 0.56 eV (77%) too low, the 5 splittings on the surface 0.29 eV (31%) too low and the 3 recombinations 0.28 eV (22%) too high. In rev-vdW-DF2, 29 differences between them of over 0.2 eV (0.87 on average) were 58% off, and 86% had the right sign. So rev-vdW-DF2 missed our pass mark (0.2 eV and 25%, with differences under 50% off and 85% right in sign). RPBE met it. Trends between faces are barely tested. No measured case had a halogen, a precursor or a large ligand, or was on Mo or a silicide.", "In all 26 whole reactions that were checked against tabulated enthalpies (of metal halides, carbonyls and RuO₄), all four methods put the way from the gaseous precursor to the film too far uphill, by a mean 1.6 to 1.9 eV a molecule (47% to 57% of the mean size). Their spread doesn't show this error, and how it's shared among the steps is unknown.", "A random 162 steps were searched again on PET-MAD alone, about three times as hard and from another seed. In rev-vdW-DF2 its top was over 0.1 eV lower (about 14% of a typical barrier) in 24, and that much higher in 11. Only 10 of the lower ones were converged saddles that lead to the products, and those were at most 0.5 eV lower.", "As a test of the program alone, VASP made r²SCAN+rVV10 single points on the same structures for 1099 steps of smaller fragments without spin. Its barriers differed from our DFT code's by a mean 0.004 eV (0.6% of their mean size), and by at most 0.03."], "outcome": "The top is a saddle that was converged on DFT's forces, with a negative curvature along its mode. DFT relaxations from its two sides gave the structures before and after it. Those could stop at 0.05 eV/Å, so either may be a shelf and no true minimum.", "top_above_the_reactants_eV": {"rev-vdW-DF2": 1.56, "r²SCAN+rVV10": 1.62, "optB88-vdW": 1.57, "RPBE": 1.34, "range": "0.28 eV, 18% of their mean size (0.06 eV without RPBE)"}, "reaction_energy_eV": {"rev-vdW-DF2": 0.47, "r²SCAN+rVV10": 0.5, "optB88-vdW": 0.52, "RPBE": 0.39, "range": "0.13 eV, 28% of their mean size (0.05 eV without RPBE)", "signs": "agree"}, "rates": {"about": "By transition-state theory, at kT/h over the highest in free energy of the top and the two sides, with no tunnelling, diffusion or count of equivalent paths. Where two fragments meet, a constant is per site, and is to be multiplied by both coverages. The adsorbate's atoms vibrate harmonically on a rigid slab, with imaginary modes and those under 50 cm⁻¹ raised to that, which understates the entropy of what is loosely bound.", "°C": [200, 300, 400], "forward": {"rev-vdW-DF2_zero_point_change_to_the_top_eV": -0.03, "rev-vdW-DF2_prefactor_over_the_top_at_300_°C_per_s": "1.0e+13", "log10_rate_constant_per_s": {"rev-vdW-DF2": [-3.3, -0.5, 1.6], "r²SCAN+rVV10": [-4.0, -1.0, 1.2], "optB88-vdW": [-3.4, -0.5, 1.5], "RPBE": [-1.0, 1.5, 3.2], "range": [3.0, 2.5, 2.0], "range_without_RPBE": [0.7, 0.5, 0.4]}}, "backward": {"rev-vdW-DF2_zero_point_change_to_the_top_eV": -0.01, "rev-vdW-DF2_prefactor_over_the_top_at_300_°C_per_s": "5.6e+12", "log10_rate_constant_per_s": {"rev-vdW-DF2": [1.2, 3.3, 4.7], "r²SCAN+rVV10": [0.9, 3.0, 4.5], "optB88-vdW": [1.7, 3.6, 5.0], "RPBE": [2.7, 4.4, 5.7], "range": [1.8, 1.4, 1.2], "range_without_RPBE": [0.8, 0.6, 0.5]}}}, "in_rev-vdW-DF2": {"apart": {"TiF4*": "Ti to 1 Si and 2 Ti; F to 3 Ti; F to 1 Ti (×2)", "SiCl3*": "Cl to 1 Ti (×3); Si to 3 Ti", "TiF3*": "Ti to 3 Si and 4 Ti; F to 1 Ti (×3)", "SiCl3F*": "Si to 3 Ti; Cl to 1 Ti (×3)"}, "along_the_path": {"before": {"eV_against_the_top_on_the_structures_mesh": -0.44, "parting_Ti1–F2_Å": 1.96, "forming_F2–Si7_Å": 3.04, "bonded": "Ti to 3 Si and 4 Ti; F to 1 Ti (×3); Cl to 1 Ti (×2); Si to 3 Ti"}, "top": {"eV_against_the_top_on_the_structures_mesh": 0.0, "parting_Ti1–F2_Å": 2.47, "forming_F2–Si7_Å": 2.0, "bonded": "Ti to 3 Si and 3 Ti; F to 1 Ti (×3); Cl to 1 Ti (×2); Si to 3 Ti"}, "after": {"eV_against_the_top_on_the_structures_mesh": -0.09, "parting_Ti1–F2_Å": 3.11, "forming_F2–Si7_Å": 1.76, "bonded": "Ti to 3 Si and 3 Ti; F to 1 Ti (×3); Cl to 1 Ti (×2); Si to 3 Ti"}}, "at_the_top": {"bonds_to_the_slab_Å": {"Ti1–Si(s)": [2.81, 2.83, 3.13], "Ti1–Ti(s)": [2.84, 3.05, 3.12], "F2–Ti(s)": [2.02], "F4–Ti(s)": [2.0], "F5–Ti(s)": [1.97], "Cl6–Ti(s)": [2.44], "Si7–Ti(s)": [2.69, 2.7, 3.06], "Cl9–Ti(s)": [2.57]}, "own_bonds_Å": {"Ti1–F2": 2.47, "Ti1–F3": 1.79, "Ti1–F4": 2.01, "Ti1–F5": 2.0, "F2–Si7": 2.0, "Cl6–Si7": 2.31, "Si7–Cl8": 2.07, "Si7–Cl9": 2.19}, "bader_charge_e": -1.5, "bader_charges_e": {"Ti1": 1.83, "F2": -0.81, "F3": -0.59, "F4": -0.72, "F5": -0.71, "Cl6": -0.65, "Si7": 1.55, "Cl8": -0.69, "Cl9": -0.7}, "work_function_eV": {"clean": 4.54, "with_it": 5.25}, "d_band_centre_of_the_bonded_atoms_when_clean_eV": 0.99, "moment_of_the_cell_μB": {"clean": 2.07, "with_it": 1.31}, "largest_move_of_a_slab_atom_Å": 0.37, "wavenumbers_cm-1": "145i 52 62 78 85 104 120 133 135 137 152 166 169 176 187 196 231 246 295 311 350 383 410 420 431 518 667", "structure_Å": "Ti1 0.00 0.00 1.60; F2 1.63 1.85 1.79; F3 0.53 0.07 3.31; F4 -1.70 1.01 1.95; F5 0.07 -1.98 1.87; Cl6 3.91 5.44 2.34; Si7 2.48 3.64 2.04; Cl8 3.12 2.84 3.84; Cl9 0.59 4.63 2.52; Ti(s) 0.04 0.14 -1.24; Ti(s) 0.48 -2.58 0.03; Ti(s) -2.52 1.13 0.14; Si(s) 2.18 -0.66 -0.05; Si(s) -1.82 -1.27 -0.17; Si(s) -0.33 2.47 -0.30; Ti(s) 2.20 2.09 -0.13; Ti(s) 3.79 4.81 -0.01; Ti(s) 0.57 4.83 -0.04"}}, "doubts": ["Some of these results are doubtful; see the notes after them."], "notes_on_the_results": {"doubts": ["TiF4* has no spin in r²SCAN+rVV10, which would make the slab a stronger magnet. Its energy includes rev-vdW-DF2's change with spin less the clean slab's, of -0.03 eV.", "TiF4* had the program's warning on its electronic state: unconfirmed state.", "SiCl3* has no spin in r²SCAN+rVV10, which would make the slab a stronger magnet. Its energy includes rev-vdW-DF2's change with spin less the clean slab's, of -0.01 eV.", "SiCl3* had the program's warning on its electronic state: unconfirmed state.", "TiF3* has no spin in r²SCAN+rVV10, which would make the slab a stronger magnet. Its energy includes rev-vdW-DF2's change with spin less the clean slab's, of -0.01 eV.", "TiF3* had the program's warning on its electronic state: unconfirmed state.", "SiCl3F* has no spin in r²SCAN+rVV10, which would make the slab a stronger magnet. Its energy includes rev-vdW-DF2's change with spin less the clean slab's, of -0.01 eV.", "SiCl3F* had the program's warning on its electronic state: unconfirmed state.", "The top has no spin in r²SCAN+rVV10, which would make the slab a stronger magnet. Its energy includes rev-vdW-DF2's change with spin less the clean slab's, of -0.03 eV.", "The top had the program's warning on its electronic state: changed order, unconfirmed state."]}, "run_times": ["a search for a fragment's poses with the learned potential PET-MAD (95 atoms): 991 s on 16 vCPUs (AMD EPYC).", "a search for a step's saddles with the learned potential PET-MAD (99 atoms): 2,690 s on 16 vCPUs (AMD EPYC).", "rev-vdW-DF2 search for a saddle and its ends in our DFT code, with the learned potential PET-MAD choosing the steps, 2 runs (99 atoms): 1,900 to 2,763 s each on 16 vCPUs (AMD EPYC, Intel Xeon).", "rev-vdW-DF2 relaxation of a slab in our DFT code (90 atoms): 360 s on 16 vCPUs (AMD EPYC).", "rev-vdW-DF2 single point on a slab in our DFT code, with a search for lower electronic states, 5 runs (90 to 99 atoms): 38 to 9,352 s each on 16 vCPUs (AMD EPYC, Intel Xeon).", "r²SCAN+rVV10 single point on a slab in our DFT code, with a search for lower electronic states, 2 runs (90 to 99 atoms): 334 to 742 s each on 16 vCPUs (Intel Xeon).", "optB88-vdW single point on a slab in our DFT code, with a search for lower electronic states, 2 runs (90 to 99 atoms): 889 to 2,172 s each on 16 vCPUs (AMD EPYC, Intel Xeon).", "RPBE single point on a slab in our DFT code, with a search for lower electronic states, 2 runs (90 to 99 atoms): 1,175 to 3,305 s each on 16 vCPUs (AMD EPYC, Intel Xeon).", "searches for saddles and their ends with a learned potential, and not DFT (99 atoms): 39 s on one shared H100.", "rev-vdW-DF2 force constants of an adsorbate by finite differences in our DFT code, 2 runs (99 atoms): 1,354 to 2,650 s each on 16 vCPUs (AMD EPYC, Intel Xeon)."]}